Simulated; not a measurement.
{"material": "amorphous SiO₂/largely crystalline HfO₂ with an oxide layer of 75% Pb and 25% Th", "family": "dipole layers between amorphous silica and largely crystalline hafnia", "design": {"dopant": "Pb", "codopant": "Th", "share": 25}, "added_cations_1e14_per_cm2": {"Pb": 5.44, "Th": 1.81}, "method": "Learned potentials made this structure. NEP89 quenched the two films, and PET-MAD relaxed them, and then, with every mass set to 25 u, melted the middle of the stack at 5000 K, held it at 3200 K for 4.5 ps, cooled it to 1400 K in 9 ps and then to 100 K, and relaxed it. r²SCAN at 500 eV (PAW, Γ point, dipole correction) then relaxed it for up to 12 steps, towards 0.12 eV/Å. Atoms tagged 0 stayed where the potentials put them, and those tagged 2 moved as one body. The undoped stacks' and crystalline oxides' values were calculated beforehand in the DFT code, with the same PAW files. A threshold shift is the vacuum step of a blank, which is the same stack with a layer of HfO₂, less this stack's.", "check_against_measurements": "This method missed its check: for six elements, differences between mean shifts were 0.32 V off, where 0.25 was allowed and predicting no change gives 0.44. That supports a large change's direction, and not its size. The other quantities are unchecked. No measured shift was compared for Pb. No measured shift was compared for Th.", "limits": "There is no silicon channel, gate metal or fixed charge, and the layer was put at the interface by hand. The potentials have no explicit long-range electrostatics. PET-MAD's energies favour large dipoles more than r²SCAN's do, so it probably exaggerates differences between layers. The slab's free faces can set its gap. The melt's height is fixed by an assumed volume for each oxide, which the added thickness mostly repeats.", "note": "This is one small glass. Its step scatters from glass to glass by 0.6 to 1.2 V, depending on the layer, so only the mean of many is a prediction. A state's shares are as the DFT code divides it among the atoms, and another division would give other shares.", "zero_of_the_shifts": "The blank only adds HfO₂ to HfO₂, which should shift nothing, yet its vacuum step lies 0.26 ± 0.05 V from that of the stack with no layer, for an unknown cause. So the zero of these shifts is unsure by about that much, and those from the blank were mostly more negative than the measured ones.", "threshold_shift_of_all_cells_V": {"mean": -0.705, "standard_error": 0.078, "cells": 128, "mean_from_the_stack_with_no_layer": -0.44}, "r2SCAN": {"vacuum_step_hafnia_less_silica_eV": -0.439, "slab_gap_eV": 3.349, "highest_filled_state_shares": {"O": 0.95, "Si": 0.0, "Hf": 0.04, "Th": 0.0, "Pb": 0.0}, "lowest_empty_state_shares": {"O": 0.37, "Si": 0.02, "Hf": 0.0, "Th": 0.03, "Pb": 0.58}, "threshold_shift_V": -0.926, "largest_force_left_eV_per_angstrom": 0.076, "dopants": {"Pb": {"effective_coordination_number": 3.61, "oxygen_bond_angstrom": 2.349, "share_of_its_oxygens_on_Si": 0.75, "share_of_its_oxygens_on_Hf": 0.25}, "Th": {"effective_coordination_number": 6.42, "oxygen_bond_angstrom": 2.389, "share_of_its_oxygens_on_Si": 0.25, "share_of_its_oxygens_on_Hf": 0.67}}, "Si_O_Si_bridges": 42, "oxygens_on_one_Si": 12, "O_O_bonds": 0}, "structure_from_the_learned_potentials": {"cell_angstrom": [10.5, 10.5, 30.0], "elements": "O O O O O Si Si O Si Si Si Si O O O O O O Si O O O Si O Si Si O Si Si O O O O O O Si O O O O Si O O O O Si Si Si O O O Si Si Si O O O O O O O Si O O O Si O O Si Si O O Hf O O O Hf Hf O O O O Hf O O Hf O O Hf O Hf O O O Hf O O O O O Hf Hf O O O O O O O Hf O O O O O O O Hf Hf Hf Hf O O O O O Hf O O Hf Hf O O Hf Hf O O Hf Hf O Hf Hf O O Th Pb O O Pb O Pb Pb Pb Pb O Th O O O O O O", "tags": "000111011101001011000011101100111010001100010100101011000010011110001111122112112121112111222211122221122222211211121122211122222212112112111221111111111111111111", "positions_angstrom": [[0.65, 7.372, 8.782], [7.923, 1.244, 9.011], [8.606, 9.774, 5.998], [10.332, 3.694, 12.363], [3.726, 2.601, 17.174], [8.152, 6.413, 10.057], [7.054, 9.508, 6.44], [6.894, 5.921, 11.0], [8.163, 2.821, 9.343], [6.028, 4.515, 11.037], [3.577, 5.791, 7.373], [4.675, 9.232, 13.881], [9.646, 9.429, 8.305], [1.666, 3.479, 5.446], [8.906, 7.849, 10.299], [0.365, 2.667, 7.544], [1.611, 2.197, 13.776], [2.684, 6.445, 11.453], [6.63, 6.561, 7.176], [2.725, 1.775, 7.067], [2.504, 6.864, 6.773], [7.392, 6.573, 8.62], [5.09, 3.522, 17.235], [0.677, 1.244, 11.545], [5.393, 2.63, 13.257], [6.426, 0.661, 8.748], [5.505, 0.457, 10.071], [0.285, 2.185, 12.876], [10.016, 9.482, 6.737], [9.395, 3.806, 5.673], [9.573, 1.507, 13.698], [9.611, 2.922, 10.041], [5.089, 9.989, 12.481], [0.58, 0.2, 6.554], [4.528, 1.97, 12.024], [1.262, 1.297, 7.557], [8.175, 3.65, 7.986], [7.003, 2.709, 5.746], [6.876, 3.422, 10.171], [4.436, 4.656, 10.657], [0.353, 3.848, 6.397], [1.536, 0.612, 8.986], [5.041, 6.431, 7.464], [2.976, 0.033, 11.044], [3.737, 4.37, 6.627], [2.735, 6.844, 13.062], [5.783, 1.675, 6.056], [3.136, 2.977, 6.062], [6.079, 4.002, 12.573], [4.432, 2.27, 5.329], [5.046, 4.938, 16.536], [7.929, 3.869, 6.399], [2.884, 5.214, 10.399], [1.436, 0.232, 10.545], [6.676, 9.743, 8.013], [6.801, 7.912, 6.271], [5.627, 1.62, 7.69], [6.175, 0.134, 5.614], [6.008, 9.036, 14.758], [0.434, 5.36, 7.014], [0.163, 8.031, 6.32], [10.197, 8.488, 9.513], [0.584, 9.332, 10.592], [4.511, 3.245, 14.447], [3.999, 7.868, 13.301], [0.928, 6.899, 7.227], [2.892, 5.455, 8.804], [7.207, 5.324, 6.289], [4.512, 0.498, 11.358], [10.379, 4.146, 10.796], [1.485, 4.328, 10.511], [1.409, 7.591, 13.607], [10.334, 2.462, 19.118], [1.574, 0.127, 22.658], [10.318, 8.232, 24.668], [10.338, 6.46, 20.976], [6.934, 7.749, 19.126], [3.321, 1.543, 23.142], [4.633, 9.214, 18.615], [1.603, 1.167, 19.036], [6.823, 0.174, 24.613], [8.372, 0.998, 18.972], [10.319, 6.792, 23.145], [1.689, 6.442, 19.062], [10.253, 1.254, 20.88], [8.582, 5.077, 20.509], [5.07, 7.906, 22.855], [3.36, 9.195, 20.878], [1.575, 10.336, 20.557], [3.351, 1.26, 20.955], [5.071, 9.38, 24.243], [8.582, 5.378, 22.659], [3.32, 0.174, 24.615], [8.567, 7.904, 22.857], [3.19, 2.485, 19.236], [6.733, 9.214, 20.514], [6.807, 3.975, 20.756], [6.817, 8.232, 24.671], [5.07, 2.658, 22.851], [6.822, 5.423, 24.614], [5.071, 4.129, 24.242], [1.56, 5.045, 20.512], [9.9, 9.268, 14.93], [10.323, 5.423, 24.618], [3.321, 5.424, 24.616], [3.321, 8.234, 24.669], [8.582, 0.126, 22.659], [1.573, 5.376, 22.659], [10.323, 0.172, 24.616], [6.878, 2.479, 19.349], [5.146, 3.802, 18.89], [8.571, 2.655, 22.856], [5.116, 6.667, 19.071], [10.388, 9.2, 20.856], [3.379, 6.508, 21.026], [1.57, 7.905, 22.858], [10.05, 1.761, 17.143], [3.307, 7.794, 19.414], [3.319, 6.794, 23.144], [6.818, 6.794, 23.145], [1.571, 9.379, 24.244], [1.623, 8.949, 19.032], [8.54, 6.454, 19.016], [1.522, 3.658, 18.885], [5.075, 0.131, 22.658], [10.323, 2.982, 24.666], [8.571, 9.378, 24.244], [6.819, 2.984, 24.668], [1.574, 2.655, 22.855], [1.573, 4.128, 24.243], [10.457, 7.7, 19.31], [3.323, 2.983, 24.668], [6.834, 6.506, 20.995], [5.115, 5.216, 20.538], [6.82, 1.545, 23.143], [10.319, 3.961, 20.686], [5.148, 1.192, 18.983], [8.574, 4.128, 24.243], [5.026, 10.378, 20.508], [8.561, 3.597, 18.938], [8.597, 10.314, 20.604], [10.322, 1.542, 23.142], [5.072, 5.379, 22.657], [3.349, 3.991, 20.643], [9.286, 10.053, 17.063], [10.171, 7.082, 15.219], [6.566, 1.708, 13.81], [7.671, 0.497, 15.843], [5.361, 5.617, 14.5], [10.35, 7.938, 17.239], [8.403, 2.666, 15.618], [2.414, 3.648, 15.264], [1.402, 9.968, 13.938], [7.876, 10.366, 13.496], [9.411, 5.399, 10.369], [5.546, 10.38, 16.731], [6.817, 1.238, 21.021], [6.976, 8.853, 17.361], [6.396, 2.524, 17.115], [8.799, 8.952, 19.078], [3.716, 10.029, 14.939], [3.141, 5.551, 13.935]]}, "structure_after_r2SCAN": {"cell_angstrom": [10.5, 10.5, 30.0], "elements": "O O O O O Si Si O Si Si Si Si O O O O O O Si O O O Si O Si Si O Si Si O O O O O O Si O O O O Si O O O O Si Si Si O O O Si Si Si O O O O O O O Si O O O Si O O Si Si O O Hf O O O Hf Hf O O O O Hf O O Hf O O Hf O Hf O O O Hf O O O O O Hf Hf O O O O O O O Hf O O O O O O O Hf Hf Hf Hf O O O O O Hf O O Hf Hf O O Hf Hf O O Hf Hf O Hf Hf O O Th Pb O O Pb O Pb Pb Pb Pb O Th O O O O O O", "tags": "000111011101001011000011101100111010001100010100101011000010011110001111122112112121112111222211122221122222211211121122211122222212112112111221111111111111111111", "positions_angstrom": [[0.65, 7.372, 8.782], [7.923, 1.244, 9.011], [8.606, 9.774, 5.998], [10.385, 3.638, 12.353], [4.041, 2.174, 17.016], [8.162, 6.362, 10.052], [7.054, 9.508, 6.44], [6.906, 5.853, 10.991], [8.176, 2.807, 9.336], [6.036, 4.446, 11.016], [3.577, 5.791, 7.373], [4.812, 9.009, 13.762], [9.646, 9.429, 8.305], [1.666, 3.479, 5.446], [8.916, 7.8, 10.296], [0.365, 2.667, 7.544], [1.69, 2.181, 13.78], [2.701, 6.28, 11.462], [6.63, 6.561, 7.176], [2.725, 1.775, 7.067], [2.504, 6.864, 6.773], [7.392, 6.573, 8.62], [5.384, 3.121, 17.102], [0.797, 1.25, 11.516], [5.463, 2.466, 13.199], [6.426, 0.661, 8.748], [5.505, 0.424, 10.042], [0.386, 2.132, 12.863], [10.016, 9.482, 6.737], [9.395, 3.806, 5.673], [9.69, 1.369, 13.625], [9.618, 2.872, 10.034], [5.135, 9.824, 12.377], [0.58, 0.2, 6.554], [4.506, 1.84, 12.017], [1.262, 1.297, 7.557], [8.175, 3.65, 7.986], [7.003, 2.709, 5.746], [6.877, 3.368, 10.143], [4.456, 4.546, 10.596], [0.353, 3.848, 6.397], [1.536, 0.612, 8.986], [5.041, 6.431, 7.464], [3.006, -0.102, 10.983], [3.737, 4.37, 6.627], [2.867, 6.646, 13.058], [5.783, 1.675, 6.056], [3.136, 2.977, 6.062], [6.089, 3.885, 12.532], [4.432, 2.27, 5.329], [5.362, 4.573, 16.481], [7.929, 3.869, 6.399], [2.902, 5.101, 10.373], [1.472, 0.189, 10.529], [6.676, 9.743, 8.013], [6.801, 7.912, 6.271], [5.627, 1.62, 7.69], [6.175, 0.134, 5.614], [6.183, 8.797, 14.57], [0.434, 5.36, 7.014], [0.163, 8.031, 6.32], [10.187, 8.476, 9.513], [0.569, 9.32, 10.589], [4.63, 3.059, 14.429], [4.157, 7.641, 13.183], [0.928, 6.899, 7.227], [2.892, 5.455, 8.804], [7.207, 5.324, 6.289], [4.525, 0.382, 11.331], [10.402, 4.084, 10.787], [1.499, 4.22, 10.441], [1.578, 7.443, 13.613], [10.668, 1.999, 18.959], [1.901, -0.378, 22.458], [10.645, 7.727, 24.468], [10.654, 5.983, 20.748], [7.27, 7.287, 18.911], [3.648, 1.038, 22.941], [4.86, 8.805, 18.392], [1.922, 0.707, 18.858], [7.15, -0.331, 24.413], [8.69, 0.546, 18.794], [10.646, 6.287, 22.944], [2.005, 5.974, 18.835], [10.572, 0.759, 20.69], [8.906, 4.616, 20.301], [5.397, 7.402, 22.654], [3.673, 8.698, 20.691], [1.884, 9.847, 20.358], [3.674, 0.768, 20.762], [5.398, 8.875, 24.043], [8.909, 4.873, 22.459], [3.648, -0.331, 24.414], [8.894, 7.399, 22.657], [3.51, 2.03, 19.087], [7.027, 8.738, 20.297], [7.129, 3.51, 20.578], [7.144, 7.728, 24.471], [5.397, 2.153, 22.651], [7.149, 4.918, 24.413], [5.398, 3.624, 24.042], [1.88, 4.585, 20.309], [10.043, 8.984, 14.733], [10.65, 4.918, 24.418], [3.648, 4.92, 24.416], [3.648, 7.729, 24.469], [8.909, -0.378, 22.459], [1.9, 4.872, 22.459], [10.65, -0.333, 24.416], [7.199, 2.029, 19.19], [5.435, 3.35, 18.758], [8.898, 2.15, 22.656], [5.439, 6.242, 18.888], [10.706, 8.708, 20.644], [3.684, 6.024, 20.812], [1.897, 7.4, 22.658], [10.36, 1.34, 16.959], [3.612, 7.331, 19.206], [3.646, 6.289, 22.943], [7.145, 6.289, 22.944], [1.898, 8.874, 24.044], [1.936, 8.488, 18.816], [8.855, 5.979, 18.78], [1.848, 3.2, 18.694], [5.402, -0.374, 22.458], [10.65, 2.477, 24.466], [8.898, 8.873, 24.043], [7.146, 2.479, 24.467], [1.901, 2.15, 22.654], [1.9, 3.623, 24.043], [10.773, 7.24, 19.076], [3.65, 2.478, 24.468], [7.178, 6.035, 20.778], [5.433, 4.77, 20.351], [7.147, 1.04, 22.943], [10.644, 3.479, 20.495], [5.471, 0.744, 18.813], [8.901, 3.624, 24.043], [5.326, 9.896, 20.322], [8.883, 3.137, 18.752], [8.905, 9.834, 20.413], [10.649, 1.037, 22.942], [5.399, 4.874, 22.457], [3.658, 3.515, 20.484], [9.46, 9.653, 16.877], [10.313, 6.773, 14.983], [6.662, 1.528, 13.636], [7.885, 0.202, 15.667], [5.504, 5.41, 14.482], [10.614, 7.544, 16.999], [8.741, 2.384, 15.623], [2.586, 3.458, 15.335], [1.518, 9.792, 13.883], [7.993, 10.215, 13.368], [9.427, 5.346, 10.359], [5.742, 10.052, 16.6], [7.14, 0.751, 20.828], [7.245, 8.511, 17.2], [6.693, 2.14, 16.985], [9.099, 8.483, 18.887], [3.875, 9.765, 14.86], [3.255, 5.364, 13.946]]}, "run_times": ["melt and quench of 2 cells with the learned potential PET-MAD, 64 runs (162 atoms): 2,107 to 6,017 s each on 4 vCPUs (AMD EPYC, Intel Xeon).", "r²SCAN relaxation, 128 runs (162 atoms): 150 to 1,161 s each on 16 vCPUs (AMD EPYC, Intel Xeon).", "HSE06 single point, 4 runs (162 atoms): 513 to 1,019 s each on 16 vCPUs (AMD EPYC, Intel Xeon)."]}